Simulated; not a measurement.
{"formula": "PtSn(NH3)4Cl6", "space_group": "Cmce", "property": "spin–orbit splittings at the band edges", "method": {"name": "r²SCAN with spin–orbit coupling", "program": "dft", "known_error": "In our tests on 11 semiconductors with no atom heavier than tellurium, r²SCAN's split-off energies were typically 5% under the measured ones (in Carrier and Wei, arXiv:cond-mat/0403409), while its gaps are usually too narrow, and its spin splittings have had only one test against measurement (Sakano et al., arXiv:1205.3005)."}, "notes": ["The bands, and so the gap, were made self-consistent with spin–orbit coupling, with no atom moved.", "The crystal has an inversion, which with time reversal keeps every level twofold, so no band's spins are split.", "The remaining notes are on the crystal's structure and ground state.", "In a crystal of molecules, the gap in r²SCAN+rVV10 was typically 35 to 45% narrower than by G₀W₀ in our tests.", "With spin–orbit coupling a gap in r²SCAN+rVV10 is usually too narrow, so it needn't be nearer the real one than the gap without."], "structure": {"cell": {"a": 11.68, "b": 10.938, "c": 10.329}, "sites": [["Pt", "4a", 0, 0, 0], ["Sn", "4b", 0.5, 0, 0], ["N", "16g", 0.1251, 0.1026, 0.0867], ["H", "16g", 0.1024, 0.1916, 0.1018], ["H", "16g", 0.1449, 0.0658, 0.1748], ["H", "16g", 0.1983, 0.1046, 0.0327], ["Cl", "8f", 0, 0.1857, 0.3705], ["Cl", "16g", 0.149, 0.0893, 0.6387]], "relaxed_in": "r²SCAN+rVV10", "starting_structure": "a measured one from the Crystallography Open Database"}, "values": {"r²SCAN_gap_without_the_coupling_eV": 2.31, "r²SCAN_gap_with_the_coupling_eV": 2.02, "valence_top_at": "Γ", "conduction_bottom_at": "Γ", "valence_spin_splitting_meV": 0, "valence_spin_splitting_coefficient_α_eV_Å": 0, "conduction_spin_splitting_meV": 0, "conduction_spin_splitting_coefficient_α_eV_Å": 0}, "ground_state": {"method": "r²SCAN+rVV10", "program": "dft", "energy_above_hull_meV_per_atom": 33, "magnetic_order": "none"}, "notes_on_the_results": {"notes": ["Without the coupling, neither edge is a threefold level that lies clear of the other bands, so no split-off energy is given."]}, "run_times": {"this_property": ["r²SCAN single point (48 atoms, 16 k-points): 42 s on 4 vCPUs (Intel Xeon).", "r²SCAN single point (48 atoms, 72 k-points): 12 s on 16 vCPUs (Intel Xeon).", "r²SCAN single point with band energies, 2 runs (48 atoms, 16 k-points): 20 s (bands at 34 k-points) and 33 s (bands at 27 k-points) on 16 vCPUs (Intel Xeon).", "r²SCAN+SOC single point with band energies (48 atoms, 16 k-points, with a search for the band edges over many further k-points): 28 s on 16 vCPUs (AMD EPYC).", "Together these used 28 vCPU-minutes."]}}